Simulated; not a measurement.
{"formula": "CdMnH2F8", "space_group": "C2/m", "property": "band gap", "method": {"name": "HSE06, without phonons or spin–orbit coupling", "program": "dft", "known_error": "In our tests on 44 magnetic insulators of 3d metals, HSE06 missed the measured gap, mostly an edge of absorption, by 0.7 eV on average, and was usually too wide."}, "notes": ["The least direct gap is taken within one spin.", "Excitations within a partly filled d shell can absorb light far below this gap.", "Coordinates of k are in the reciprocal axes of the conventional cell.", "The remaining notes are on the crystal's structure and ground state.", "r²SCAN+U+rVV10 can choose the wrong magnetic order, or give one to a crystal that really has none."], "caution": "The crystal's structure or ground state is in some doubt; see the notes after the results.", "values": {"band_gap_eV": 5.05, "gap_type": "indirect", "valence_top_at": "zone-boundary point k = (1, 0, 0)", "conduction_bottom_at": "zone-boundary point k = (0.5, 0.5, −0.5)", "least_direct_gap_eV": 5.26, "least_direct_gap_at": "zone-boundary point k = (1, 0, −0.5)", "sizes_of_the_largest_moments_within_atomic_spheres_μB": {"Mn": 2.54}}, "structure": {"cell": {"a": 7.986, "b": 5.511, "c": 6.376, "beta": 94.32}, "sites": [["Cd", "2a", 0, 0, 0], ["Mn", "2c", 0, 0, 0.5], ["H", "4i", 0.2767, 0, 0.7724], ["F", "4i", 0.2252, 0, 0.5496], ["F", "4i", 0.2793, 0, 0.9278], ["F", "8j", 0.0121, 0.2243, 0.2926]], "relaxed_in": "r²SCAN+U+rVV10 (U = 1.7 eV on Mn)", "starting_structure": "a calculated one from the Alexandria database"}, "ground_state": {"method": "r²SCAN+U+rVV10", "program": "dft", "energy_above_hull_meV_per_atom": 60, "band_gap_eV": 3.41, "magnetic_order": "ferromagnetic", "kind_of_order_is_decided_in_this_method": false}, "notes_on_the_results": {"notes": ["Both edges belong to the majority spin.", "The remaining notes are on the crystal's structure and ground state.", "The magnetic order is undecided, since the lowest states are too close to rank with confidence.", "The gap depends on the order: in r²SCAN+U+rVV10 and on the same k-points, another state, with opposed spins and no net moment, has a gap that is 0.27 eV wider."]}, "run_times": {"this_property": ["HSE06 single point with band energies (12 atoms, 45 k-points, bands at 5 k-points, spin-polarised): 22 s on 16 vCPUs (Intel Xeon)."]}}